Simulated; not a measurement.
{"formula": "MnSbTe", "space_group": "P2_1/c", "property": "Mössbauer parameters", "of": {"nucleus": "121Sb"}, "method": {"name": "r²SCAN+rVV10", "program": "dft", "known_error": "In our tests its isomer shifts missed 16 measured ones by 0.5 mm/s on average, and its quadrupole couplings missed 83 measured ones of various elements, three of them Sb's, by 10% in the median."}, "notes": ["The parameters are for atoms at rest. Velocities are for the γ ray of 37.13 keV. The coupling is eQVzz, for the ground level's tabulated quadrupole moment Q of −543 mb (Stone, IAEA, INDC(NDS)-0833, 2021).", "The hyperfine field rests on the calculated magnetic order, leaves out its orbital and dipolar parts, and isn't given as a value. At Sb in Pd₂MnSb it was 15% too large (Phys. Rev. C 13, OSTI 7362589).", "The isomer shift is against InSb, from the density at the nucleus by a straight line that is fitted to the measured shifts of 16 sites. In our tests that line put InSb itself at +0.47 mm/s, and not at zero. How well it ranks similar crystals hasn't been tested.", "Spin–orbit coupling is left out, which can move the gradients at and beside Sb and Te. In our tests it moved some heavy elements' by next to nothing, and Bi's in Bi₂Se₃ by over half.", "The gradients are those of the magnetic state, whose order, uneven filling of the orbitals or slight distortion can give a site a gradient or an asymmetry that the structure's symmetry forbids.", "The remaining notes are on the crystal's structure and ground state.", "r²SCAN+rVV10 can give a metal moments that are too large, or that the real one lacks, and can choose the wrong order.", "r²SCAN's large moments on Mn made several metals' volumes over 5% too large in our tests."], "values": {"sites": {"Sb": {"isomer_shift_mm_per_s": -1.73, "quadrupole_coupling_mm_per_s": -17.91, "Vzz_1e21_V_per_m2": 40.8, "asymmetry": 0.17, "Vzz_axis": "towards a neighbouring Te", "contact_hyperfine_field_T": null}}}, "structure": {"cell": {"a": 6.966, "b": 6.876, "c": 6.943, "beta": 106.64}, "sites": [["Mn", "4e", 0.2452, 0.0004, 0.2461], ["Sb", "4e", 0.359, 0.6323, 0.1435], ["Te", "4e", 0.1557, 0.12, 0.8427]], "relaxed_in": "r²SCAN+rVV10", "starting_structure": "a guess, made by putting other elements into another crystal's structure, and relaxing or resizing it with learned potentials"}, "ground_state": {"method": "r²SCAN+rVV10", "program": "dft", "energy_above_hull_meV_per_atom": 122, "magnetic_order": "ferromagnetic"}, "notes_on_the_results": {"notes": ["At Sb the calculation gives a contact hyperfine field of +61.8 T, counted as positive along the crystal's net spin moment.", "By Löwdin's projections, Sb's valence shell holds 1.83 s and 3.54 p electrons, of which the p orbital along the axis of Vzz holds 0.86 electrons, and the two across it 1.34 each on average. These counts move charge from anions to cations, so they compare only between sites with like neighbours, and to about 0.03 electron. In our tests such counts followed large changes of a gradient, but not always those of about 10%. In a few test crystals an s electron was worth about −19 mm/s of shift, and a p electron +1."]}, "run_times": {"this_property": ["r²SCAN+rVV10 single point with electric field gradients, 2 runs (12 atoms, spin-polarised): 57 s (280 k-points) and 2.1 min (576 k-points) on 16 vCPUs.", "r²SCAN+rVV10 single point (12 atoms, 300 k-points, spin-polarised): 1.7 min on 16 vCPUs (Intel Xeon).", "Together these used 76 vCPU-minutes."]}}